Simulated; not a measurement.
{"formula": "InGa3As4", "space_group": "P-43m", "property": "effective masses", "method": {"name": "r²SCAN+rVV10 without spin–orbit coupling or phonons, as the bare bands' conductivity masses, averaged over each edge's carriers at 300 K", "program": "The DFT code and BoltzTraP2 26.3.1", "known_error": "In our tests against HSE06 with spin–orbit coupling, r²SCAN's mean masses were 8% off for the electrons of 12 semiconductors and 13% off for the holes of nine, which were mostly too light."}, "notes": ["The distance to the next band is the least at one k-point, among the states within 0.1 eV of the edge.", "Spin–orbit coupling on its heavy atoms can change the masses markedly.", "Spin–orbit coupling splits a degenerate valence top, and in our tests on nine cubic crystals made the holes' density-of-states mass 1.8 times lighter."], "caution": "The crystal's structure or ground state is in some doubt; see the notes after the results.", "structure": {"cell": {"a": 5.757}, "sites": [["In", "1a", 0, 0, 0], ["Ga", "3c", 0, 0.5, 0.5], ["As", "4e", 0.2596, 0.2596, 0.2596]], "relaxed_in": "r²SCAN+rVV10", "starting_structure": "an ordered model of a disordered alloy, made by putting other elements into a structure from the Materials Project or the Crystallography Open Database and relaxing it with the learned potential PET-OMat"}, "values": {"electron_mass_mₑ": 0.05, "electron_density_of_states_mass_mₑ": 0.045, "effective_density_of_conduction_states_at_300_K_per_cm3": 2.4e+17, "conduction_bottom_at": "Γ", "distance_to_the_next_conduction_band_eV": 1.02, "hole_mass_mₑ": 0.41, "hole_density_of_states_mass_mₑ": 1.4, "effective_density_of_valence_states_at_300_K_per_cm3": 4.1e+19, "valence_top_at": "Γ", "distance_to_the_next_valence_band_eV": 0.0}, "ground_state": {"method": "r²SCAN+rVV10", "program": "dft", "energy_above_hull_meV_per_atom": 20, "magnetic_order": "none"}, "notes_on_the_results": {"notes": ["Three bands meet at the valence top.", "The remaining notes are on the crystal's structure and ground state.", "At its size, the gap in r²SCAN+rVV10 is typically 20 to 40% too narrow, by our tests, and can be under half the real one."]}, "run_times": {"this_property": ["r²SCAN+rVV10 single point with band energies, 2 runs (8 atoms, 128 k-points): 9 s (bands at 20 k-points) and 14 s (bands at 81 k-points) on 4 vCPUs (AMD EPYC).", "r²SCAN+rVV10 single point with band energies, 4 runs (8 atoms, 128 k-points): from 7 s (bands at 132 k-points) to 14 s (bands at 320 k-points) on 16 vCPUs (AMD EPYC), summing to 42 s.", "BoltzTraP2, band interpolation and Boltzmann transport (8 atoms, 4 bands, 445 irreducible k-points): 22 s on 4 vCPUs (AMD EPYC).", "Together these used 14 vCPU-minutes."]}}